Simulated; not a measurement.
{"formula": "Pb3V2O8", "space_group": "C2", "property": "band gap under pressure", "method": {"name": "r²SCAN, from cells of slightly less and more volume with the shape and atoms relaxed, at 0 K", "program": "dft", "known_error": "In our tests of r²SCAN on nine mostly stiff crystals without moments, the gap's dE/d ln V was on average 1.0 eV from the measured one and its dE/dP 7 meV per GPa, though a soft crystal's error per GPa can be many times that."}, "notes": ["The slopes leave out spin–orbit coupling, which can change them.", "The remaining notes are on the crystal's structure and ground state.", "In our tests on thirteen oxides of pentavalent V, the gap in r²SCAN was from 13% narrower than the measured one to 30% wider, and more often wider.", "With spin–orbit coupling a gap in r²SCAN is usually too narrow, so it needn't be nearer the real one than the gap without."], "values": {"gap_slope_with_pressure_meV_per_GPa": -27.5, "gap_slope_with_log_volume_eV": 1.0, "least_direct_gap_slope_with_log_volume_eV": 1.0, "hydrostatic_bulk_modulus_GPa": 36.5}, "structure": {"cell": {"a": 9.405, "b": 6.298, "c": 7.483, "beta": 116.19}, "sites": [["Pb", "2a", 0, 0, 0], ["Pb", "4c", 0.2244, 0.946, 0.6187], ["V", "4c", 0.0937, 0.5054, 0.7982], ["O", "4c", 0.026, 0.2868, 0.2933], ["O", "4c", 0.0381, 0.7097, 0.2335], ["O", "4c", 0.2045, 0.5603, 0.6733], ["O", "4c", 0.2249, 0.4579, 0.0392]], "relaxed_in": "r²SCAN", "starting_structure": "a calculated one from the Materials Project"}, "ground_state": {"method": "r²SCAN", "program": "dft", "energy_above_hull_meV_per_atom": 0, "band_gap_eV": 3.17, "band_gap_with_spin_orbit_eV": 3.02, "magnetic_order": "none"}, "notes_on_the_results": {"notes": ["With 2% less and more volume (steps of 0.02 in ln V), and the shape and atoms relaxed, the pressure changes by +0.80 and −0.66 GPa, which is a bulk modulus of 36.5 GPa. Each 1% of volume changes a by 0.22%, b by 0.51% and c by 0.17%, and the angles too.", "The r²SCAN gap changes by −21 meV when squeezed and by +19 meV when stretched, so dE/d ln V is 1.00 eV and dE/dP is −27.5 meV per GPa.", "The gap stays direct, so the least direct gap has nearly the same slope."]}, "run_times": {"this_property": ["r²SCAN relaxation in a fixed cell, 9 runs (13 atoms, 192 k-points): from 10 s (1 step) to 41 s (6 steps) on 16 vCPUs (AMD EPYC), summing to 4.3 min.", "r²SCAN single point with band energies, 3 runs (13 atoms, 48 k-points, bands at 60 k-points): 21 to 23 s each on 4 vCPUs (AMD EPYC), summing to 66 s.", "Together these used 73 vCPU-minutes."]}}